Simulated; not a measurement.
{"formula": "SrZnF4", "space_group": "Cmc2_1", "property": "infrared spectrum", "method": {"name": "r²SCAN, from the harmonic vibrations at Γ and the Born charges", "program": "dft", "known_error": "In our tests of r²SCAN on 200 measured infrared and Raman lines of 41 crystals, half of the frequencies were within 1.6% and nine in ten within 7%, soft ones worst, but no intensity was compared with a measurement."}, "notes": ["By symmetry, the optical modes are 6A2, seen in Raman spectra alone; and 11A1 + 5B1 + 11B2, seen in both Raman and infrared spectra.", "Only a few kinds of bond are examined in naming a mode's motion, so it may also stretch others.", "The lines are at their harmonic, transverse frequencies. Stability away from Γ wasn't calculated. Intensities are areas, averaged over directions and for a mole of the formula as it's written. A relative one has the largest as 100, and is null where symmetry forbids the line. Brackets give the direction of the field that is absorbed. Only the main shares of the kinetic energy are given.", "The remaining notes are on the crystal's structure and ground state.", "The gap of a halide in r²SCAN is typically 25 to 35% too narrow, by our tests."], "structure": {"cell": {"a": 4.013, "b": 14.542, "c": 5.621}, "sites": [["Sr", "4a", 0, 0.1598, 0], ["Zn", "4a", 0, 0.415, 0.0525], ["F", "4a", 0, 0.0856, 0.5807], ["F", "4a", 0, 0.2966, 0.2541], ["F", "4a", 0, 0.3338, 0.7694], ["F", "4a", 0, 0.4624, 0.4048]], "relaxed_in": "r²SCAN", "starting_structure": "a calculated one from the Alexandria database"}, "values": {"infrared_active_lines": 27, "strongest_line_cm-1": 227, "its_intensity_km_per_mol": 292, "total_intensity_km_per_mol": 1309, "highest_polar_longitudinal_frequency_cm-1": 506, "lines": [{"frequency_cm-1": 65, "symmetry": "B2 (∥ b)", "relative_intensity": 21, "raman_active": true, "kinetic_energy": "Sr 49%, F 38%"}, {"frequency_cm-1": 88, "symmetry": "A1 (∥ c)", "relative_intensity": 3, "raman_active": true, "kinetic_energy": "Sr 82%"}, {"frequency_cm-1": 91, "symmetry": "A2", "relative_intensity": null, "raman_active": true, "kinetic_energy": "Sr 51%, Zn 36%"}, {"frequency_cm-1": 97, "symmetry": "B2 (∥ b)", "relative_intensity": 9, "raman_active": true, "kinetic_energy": "F 60%, Sr 21%, Zn 19%"}, {"frequency_cm-1": 110, "symmetry": "A1 (∥ c)", "relative_intensity": 6, "raman_active": true, "kinetic_energy": "F 66%, Zn 24%"}, {"frequency_cm-1": 110, "symmetry": "B1 (∥ a)", "relative_intensity": 7, "raman_active": true, "kinetic_energy": "Sr 41%, F 33%, Zn 27%"}, {"frequency_cm-1": 135, "symmetry": "A2", "relative_intensity": null, "raman_active": true, "kinetic_energy": "Zn 49%, Sr 44%"}, {"frequency_cm-1": 153, "symmetry": "A1 (∥ c)", "relative_intensity": 1, "raman_active": true, "kinetic_energy": "F 62%, Sr 20%, Zn 18%"}, {"frequency_cm-1": 159, "symmetry": "B2 (∥ b)", "relative_intensity": 0, "raman_active": true, "kinetic_energy": "F 60%, Zn 27%"}, {"frequency_cm-1": 163, "symmetry": "A1 (∥ c)", "relative_intensity": 34, "raman_active": true, "kinetic_energy": "F 54%, Zn 26%, Sr 19%"}, {"frequency_cm-1": 167, "symmetry": "A2", "relative_intensity": null, "raman_active": true, "kinetic_energy": "F 99%"}, {"frequency_cm-1": 173, "symmetry": "B2 (∥ b)", "relative_intensity": 7, "raman_active": true, "kinetic_energy": "Sr 55%, F 41%"}, {"frequency_cm-1": 184, "symmetry": "B1 (∥ a)", "relative_intensity": 13, "raman_active": true, "kinetic_energy": "F 68%, Zn 28%"}, {"frequency_cm-1": 192, "symmetry": "B2 (∥ b)", "relative_intensity": 7, "raman_active": true, "kinetic_energy": "F 70%, Zn 20%"}, {"frequency_cm-1": 196, "symmetry": "A1 (∥ c)", "relative_intensity": 6, "raman_active": true, "kinetic_energy": "F 73%, Zn 20%"}, {"frequency_cm-1": 209, "symmetry": "A1 (∥ c)", "relative_intensity": 3, "raman_active": true, "kinetic_energy": "F 88%"}, {"frequency_cm-1": 213, "symmetry": "A2", "relative_intensity": null, "raman_active": true, "kinetic_energy": "F 100%"}, {"frequency_cm-1": 227, "symmetry": "B1 (∥ a)", "relative_intensity": 100, "raman_active": true, "kinetic_energy": "F 76%, Sr 17%"}, {"frequency_cm-1": 234, "symmetry": "B2 (∥ b)", "relative_intensity": 18, "raman_active": true, "kinetic_energy": "F 67%, Zn 30%"}, {"frequency_cm-1": 255, "symmetry": "B2 (∥ b)", "relative_intensity": 11, "raman_active": true, "kinetic_energy": "F 73%, Zn 22%"}, {"frequency_cm-1": 257, "symmetry": "A1 (∥ c)", "relative_intensity": 54, "raman_active": true, "kinetic_energy": "F 57%, Zn 27%, Sr 16%"}, {"frequency_cm-1": 265, "symmetry": "A1 (∥ c)", "relative_intensity": 13, "raman_active": true, "kinetic_energy": "F 73%, Zn 24%", "motion": "stretches Zn–F"}, {"frequency_cm-1": 273, "symmetry": "B1 (∥ a)", "relative_intensity": 0, "raman_active": true, "kinetic_energy": "F 100%"}, {"frequency_cm-1": 275, "symmetry": "A2", "relative_intensity": null, "raman_active": true, "kinetic_energy": "F 92%"}, {"frequency_cm-1": 313, "symmetry": "A1 (∥ c)", "relative_intensity": 5, "raman_active": true, "kinetic_energy": "F 99%"}, {"frequency_cm-1": 318, "symmetry": "B2 (∥ b)", "relative_intensity": 7, "raman_active": true, "kinetic_energy": "F 83%", "motion": "stretches Zn–F"}, {"frequency_cm-1": 344, "symmetry": "B2 (∥ b)", "relative_intensity": 44, "raman_active": true, "kinetic_energy": "F 86%", "motion": "stretches Zn–F"}, {"frequency_cm-1": 409, "symmetry": "B2 (∥ b)", "relative_intensity": 4, "raman_active": true, "kinetic_energy": "F 94%", "motion": "stretches Zn–F"}, {"frequency_cm-1": 421, "symmetry": "A1 (∥ c)", "relative_intensity": 10, "raman_active": true, "kinetic_energy": "F 86%", "motion": "stretches Zn–F"}, {"frequency_cm-1": 437, "symmetry": "A1 (∥ c)", "relative_intensity": 11, "raman_active": true, "kinetic_energy": "F 93%", "motion": "stretches Zn–F"}, {"frequency_cm-1": 440, "symmetry": "A2", "relative_intensity": null, "raman_active": true, "kinetic_energy": "F 89%", "motion": "stretches Zn–F"}, {"frequency_cm-1": 445, "symmetry": "B1 (∥ a)", "relative_intensity": 41, "raman_active": true, "kinetic_energy": "F 90%", "motion": "stretches Zn–F"}, {"frequency_cm-1": 482, "symmetry": "B2 (∥ b)", "relative_intensity": 8, "raman_active": true, "kinetic_energy": "F 95%", "motion": "stretches Zn–F"}]}, "ground_state": {"method": "r²SCAN", "program": "dft", "energy_above_hull_meV_per_atom": 15, "magnetic_order": "none"}, "notes_on_the_results": {"notes": ["The Born charges, as means over directions and each element's atoms, are 2.46 for Sr, 2.23 for Zn and −1.17 for F. A line's dipole needn't follow from the mean Born charges, since their principal values run from −1.68 to −0.77 for F."]}, "run_times": {"this_property": ["r²SCAN DFPT Γ-point phonons, permittivity and Born charges with their ground state (12 atoms, 60 k-points, further k-points of its own for the field's response): 28 s on 16 vCPUs (Intel Xeon)."]}}